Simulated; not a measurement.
{"formula": "TiTa2O6", "space_group": "P4_2/mnm", "property": "magnetic ordering temperature, exchange couplings and magnons", "method": {"name": "r²SCAN+U (U = 1.4 eV on Ti) fit to collinear orders' energies, with a classical Monte Carlo", "program": "The DFT code and UppASD 6.0.2", "known_error": "On oxides and fluorides with a U it was mostly too low, and came within a quarter of the measured ordering temperature for 7 of 9 in our first test but only 1 of 11 in a second, where it gave 0.1 to 2 times the measured one, and it was far too high for a ferromagnetic iodide."}, "notes": ["These values belong to the calculated collinear order, which may well not be the real one, and another order would have others.", "The couplings are from the energies of collinear orders, with the relaxed crystal held. 13 runs were made, in cells of up to 36 atoms. The k-meshes have 50 to 100 points.", "The model leaves out anisotropy, which can hold a collinear order against a small gain.", "The Curie–Weiss temperature is much rougher than an ordering temperature, and can have the wrong sign where couplings compete.", "A coupling's neighbours are the number of such pairs that an atom of its first site has, on average.", "With the same couplings, quantum spins S would have mean-field and Curie–Weiss temperatures (S + 1)/S times as large as these classical ones.", "With a U the couplings and magnons may still be too strong. Classical spins order too low, which can hide that in the temperature.", "The values leave out spin–orbit coupling.", "The remaining notes are on the crystal's structure and ground state.", "r²SCAN+U can choose the wrong magnetic order, or give one to a crystal that really has none.", "A U can give moments to a compound with one d electron that really has none, as it does the metal SrVO₃, and VO₂, whose ions really pair."], "caution": "Some of these results are doubtful; see the notes after them.", "structure": {"cell": {"a": 4.814, "c": 9.145}, "sites": [["Ti", "2a", 0, 0, 0], ["Ta", "4e", 0, 0, 0.3292], ["O", "4f", 0.3139, 0.3139, 0], ["O", "8j", 0.2924, 0.2924, 0.3227]], "relaxed_in": "r²SCAN+U (U = 1.4 eV on Ti)", "starting_structure": "a calculated one from the Alexandria database"}, "values": {"neel_temperature_K": null, "mean_field_temperature_K": null, "curie_weiss_temperature_K": -30, "model_keeps_the_order": false, "magnon_bandwidth_meV": null, "mean_spins_with_what_they_induce_μB": {"Ti": 2.0}, "chief_couplings": [{"pair": "Ti–Ti", "distance_Å": 4.81, "neighbours": 4, "spins": "half opposed", "J_meV": 0.48}, {"pair": "Ti–Ti", "distance_Å": 5.7, "neighbours": 8, "spins": "half opposed", "J_meV": 1.1}, {"pair": "Ti–Ti", "distance_Å": 6.81, "neighbours": 2, "spins": "opposed", "J_meV": -8.8}, {"pair": "Ti–Ti", "distance_Å": 9.14, "neighbours": 2, "spins": "parallel", "J_meV": -0.28}]}, "ground_state": {"method": "r²SCAN+U", "program": "dft", "energy_above_hull_meV_per_atom": 18, "magnetic_order": "antiferromagnetic"}, "notes_on_the_results": {"notes": ["They are fitted to E = −Σ J e·e over pairs of unit vectors, so a positive J favours parallel spins. There are 4 couplings, out to 9.1 Å, which take in those of longer bonds. The fit has no separate term for 2 bonds within that reach. The fit misses the energies by 0.04 meV per spin, where those energies span 21 meV per spin. One of the orders lies 0.51 meV per spin below the calculated order.", "All of one atom's couplings add up to: Ti +16.9 meV. In such a sum each counts as positive where it favours this order. In the model, parallel spins lie 12 meV per spin above this order, with the structure held.", "Cooled in UppASD, the model ends in another collinear order, 0.56 meV per spin below this order. That gain is 6.2% of the cooled state's energy. In that state the Ti–Ti pairs at 5.70 Å that are opposed in this order have a mean cosine of 0.00, and the Ti–Ti pairs at 5.70 Å that are parallel in this order have a mean cosine of 0.00.", "In a classical Monte Carlo (UppASD) the cooled state orders at 14 K, against 70 K in mean field. Since that state isn't the collinear order that was calculated, neither of its temperatures is given as a value. Many other orders have almost the same energy, and the order in which the simulated sample began may only be frozen in, so the Monte Carlo's figure is an upper bound."]}, "run_times": {"this_property": ["r²SCAN+U single point, 11 runs (36 atoms, spin-polarised): from 19 s to 1.7 min (both of those: 54 k-points) on 16 vCPUs, summing to 6.5 min.", "r²SCAN+U single point, 2 runs (18 atoms, 100 k-points, spin-polarised): 14 to 22 s each on 4 vCPUs (AMD EPYC).", "UppASD, classical Heisenberg Monte Carlo temperature scan with the model's ground state (4 spins and 32 couplings per cell, supercells of some thousands of spins): 26 s on 16 vCPUs (Intel Xeon).", "Together these used 1.9 vCPU-hours."]}}